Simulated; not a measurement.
{"formula": "La2O3", "space_group": "P-3m1", "property": "dielectric response", "method": {"name": "r²SCAN perturbation theory, at 0 K", "program": "dft", "known_error": "In our tests against measurements, in r²SCAN, electronic permittivities of main-group and closed-shell compounds were typically 4% too high (65 crystals), and static ones from 20 to 40 were 16% off (20, mostly measured at room temperature)."}, "notes": ["The indices and the reflectance, at normal incidence, hold well below the gap and above the vibrations, and the polarisability is by Clausius and Mossotti's relation. A single permittivity is a mean over directions, and the single index and the reflectance follow from the mean electronic permittivity. The principal indices are listed lowest first, and the birefringence is their spread.", "Tensors have x along a and y in the plane of a and b, and a Born tensor is that of the atom at its site's listed position, with a row for each direction of the field. An element's sites are numbered in the structure's order.", "The listed frequencies are harmonic, at Γ and transverse, with each degenerate set given once. Stability away from Γ wasn't calculated.", "The remaining notes are on the crystal's structure and ground state.", "The gap in r²SCAN is typically 20 to 30% too narrow, by our tests."], "caution": "The crystal's structure or ground state is in some doubt; see the notes after the results.", "values": {"static_permittivity": 26.1, "electronic_permittivity": 4.45, "ionic_permittivity": 21.7, "refractive_index": 2.11, "principal_refractive_indices": [2.091, 2.119, 2.119], "birefringence": 0.028, "reflectance_below_the_gap": 0.127, "electronic_polarisability_Å3_per_formula_unit": 10.5, "static_permittivity_tensor": [[25.9, 0, 0], [0, 25.9, 0], [0, 0, 26.6]], "electronic_permittivity_tensor": [[4.49, 0, 0], [0, 4.49, 0], [0, 0, 4.37]], "born_charges_e": [{"site": "La", "mean": 4.08, "tensor": [[4.21, 0, 0], [0, 4.21, 0], [0, 0, 3.81]]}, {"site": "O1", "mean": -2.65, "tensor": [[-2.69, 0, 0], [0, -2.69, 0], [0, 0, -2.57]]}, {"site": "O2", "mean": -2.75, "tensor": [[-2.86, 0, 0], [0, -2.86, 0], [0, 0, -2.53]]}], "infrared_active_frequencies_cm-1": [186, 190, 358, 441], "permittivity_that_each_adds": [12.1, 7.32, 2.12, 0.1], "other_optical_frequencies_cm-1": [102, 189, 391, 392], "highest_polar_longitudinal_frequency_cm-1": 558}, "measured": ["The measured static permittivity is about 27, by electrical measurements, on a film (Scarel et al., Applied Physics Letters, 2007).", "A static permittivity can change greatly with temperature where a phonon is soft.", "Measured: electronic permittivity 4 (from refractive index squared).", "Measured: electronic permittivity 4 (refractive index squared).", "Measured: highest zone-centre phonon 408 cm⁻¹ (single crystal, Raman spectroscopy).", "Measured: refractive index 2.03 (at 589 nm, only one index listed).", "Measured: refractive index 1.89 (at 2000 nm).", "Measured: static permittivity 30 (hexagonal).", "Measured: static permittivity 30 (approximate value)."], "structure": {"cell": {"a": 3.935, "c": 6.126}, "sites": [["La", "2d", "1/3", "2/3", 0.2461], ["O", "1a", 0, 0, 0], ["O", "2d", "1/3", "2/3", 0.6461]], "relaxed_in": "r²SCAN", "starting_structure": "a calculated one from the Alexandria database"}, "ground_state": {"method": "r²SCAN", "program": "dft", "energy_above_hull_meV_per_atom": 0, "magnetic_order": "none"}, "notes_on_the_results": {"notes": ["Of the 21.7 that the ions add to the mean permittivity, 12.1 comes from the vibration at 186 cm⁻¹ (kinetic energy 91% O), 7.32 from that at 190 cm⁻¹ (86% O and 14% La) and 2.12 from that at 358 cm⁻¹ (95% O). The polar vibrations' mean frequency, weighted by what each adds and taken over inverse squares, is 195 cm⁻¹.", "The lowest optical vibration's kinetic energy is 98% La, and the highest one's 99% O.", "The structure's symmetry forbids piezoelectricity.", "The remaining notes are on the crystal's structure and ground state.", "The crystal's relaxation moved far from the starting structure.", "The crystal's relaxation began in space group C2/m with 15 atoms in the primitive cell, and ended within 0.03 Å of the higher symmetry of space group P-3m1."]}, "run_times": {"this_property": ["r²SCAN DFPT Γ-point phonons, permittivity and Born charges with their ground state (5 atoms, 144 k-points, further k-points of its own for the field's response): 18 s on 4 vCPUs (AMD EPYC)."]}}